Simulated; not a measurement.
{"material": "amorphous As₂₆Se₆₉S₅", "nominal_atomic_percent": {"As": 26.0, "S": 5.0, "Se": 69.0}, "how_its_cells_were_made": "A learned potential (a NEP) cooled 6 melts of about 100 atoms (starting temperature 1200 K) at 0.7 K/ps, under 0.3 GPa, and another, PET-MAD, annealed them. VASP, in r²SCAN+rVV10 without spin, then relaxed each glass's atoms and volume at 0 K. The melts were cooled under a load, which was chosen to bring six trial glasses near their measured densities. So fast a quench leaves more disorder than a real glass has, and the composition may really crystallise or unmix.", "cell": "Number 5 of 6. One cell's values scatter about the glass's.", "atoms_in_the_cell": {"As": 26, "S": 5, "Se": 69}, "structure": {"method": "A learned potential's quench, last relaxed in r²SCAN+rVV10 by our DFT code.", "cubic_cell_side_angstrom": 14.335, "positions_angstrom": {"As": [[8.71, 0.27, 5.12], [10.28, 2.66, 7.0], [8.89, 5.73, 6.73], [5.61, 13.33, 2.21], [3.1, 0.49, 6.53], [12.04, 10.83, 0.2], [0.83, 7.88, 12.22], [4.52, 11.4, 9.51], [6.25, 9.79, 1.66], [8.28, 3.23, 2.96], [3.7, 13.52, 13.03], [2.33, 12.61, 3.76], [3.87, 8.44, 13.95], [6.12, 8.31, 10.97], [1.33, 2.72, 2.12], [5.07, 7.48, 7.59], [11.52, 12.9, 7.17], [10.97, 14.09, 10.33], [5.51, 2.36, 0.92], [0.35, 13.7, 8.36], [11.63, 4.94, 4.29], [5.37, 1.53, 10.52], [12.01, 10.5, 3.79], [1.72, 10.42, 7.33], [1.07, 5.92, 2.96], [7.54, 4.62, 10.03]], "S": [[6.03, 7.1, 5.59], [0.75, 9.47, 0.82], [2.84, 6.9, 12.69], [7.59, 9.19, 3.38], [4.16, 9.32, 10.38]], "Se": [[13.71, 1.71, 1.1], [5.58, 6.87, 0.34], [10.32, 9.91, 5.54], [7.67, 3.44, 0.64], [2.85, 0.61, 4.12], [12.85, 0.56, 7.45], [3.14, 6.19, 4.28], [0.44, 12.25, 6.4], [11.24, 2.61, 4.78], [11.41, 8.01, 12.22], [2.04, 13.82, 11.35], [7.31, 8.46, 14.27], [6.05, 9.3, 4.95], [10.43, 6.44, 1.2], [4.06, 11.08, 7.14], [9.56, 13.62, 8.45], [7.11, 7.83, 8.82], [7.89, 12.35, 5.0], [2.56, 8.39, 1.69], [10.86, 2.18, 10.32], [10.57, 10.26, 12.73], [1.66, 2.24, 9.19], [5.82, 14.09, 12.12], [9.92, 7.25, 10.67], [13.45, 0.35, 3.0], [0.17, 12.68, 2.51], [8.38, 5.81, 11.96], [1.63, 4.81, 0.89], [13.65, 12.27, 10.02], [1.59, 11.65, 10.37], [7.13, 11.93, 0.98], [10.16, 14.21, 13.82], [9.47, 6.09, 4.42], [12.69, 4.75, 11.97], [11.18, 8.0, 6.54], [11.68, 2.71, 12.49], [11.43, 4.44, 1.9], [8.02, 3.42, 6.61], [3.49, 12.27, 1.68], [11.98, 8.78, 8.68], [12.4, 7.73, 1.07], [2.7, 1.4, 13.61], [5.12, 5.0, 10.16], [1.56, 2.35, 6.81], [1.21, 8.06, 9.82], [5.24, 1.54, 6.84], [5.61, 12.48, 4.51], [4.74, 5.06, 7.86], [5.98, 0.14, 8.58], [6.08, 3.49, 4.06], [1.27, 10.15, 13.1], [9.17, 13.45, 11.82], [12.25, 13.19, 13.88], [1.59, 4.58, 9.71], [1.28, 9.29, 5.24], [0.71, 4.44, 11.86], [7.5, 2.46, 11.16], [0.29, 3.83, 3.99], [6.94, 11.39, 9.32], [7.31, 10.38, 11.39], [12.95, 8.28, 3.27], [10.8, 13.37, 4.91], [8.41, 0.78, 2.81], [10.93, 4.86, 7.75], [4.54, 4.03, 2.34], [4.38, 2.97, 13.21], [10.44, 10.82, 2.01], [1.72, 7.05, 5.92], [13.56, 7.06, 9.07]]}}, "density": {"method": "The volume that VASP's r²SCAN+rVV10 gave after the learned potential's quench.", "known_error": "It was about 4% under the measured density in 32 chalcogenide glasses and films.", "g_per_cm3": 4.26}, "thermal_conductivity": {"method": "Calculated by the harmonic theory of Allen and Feldman, in r²SCAN+rVV10 without spin, by our plane-wave PAW DFT code. That relaxed the cell's atoms again at its volume, to 0.003 eV/Å, and found its force constants by perturbation theory, at 300 eV and Γ. They were interpolated to 4×4×4 wavevectors, with the long-ranged forces of the Born charges. A mode's diffusivity sums its couplings to the others by the heat flux, and we gave that sum's delta function a Gaussian's standard deviation of 0.36 meV, which is four spacings of the lower half of the modes. The modes have Bose–Einstein statistics, and the structure is frozen at every temperature. Anharmonicity, the long free paths of sound waves, any electrons' heat and a film's interfaces are left out.", "known_error": "It usually reads low, and it failed its check on changes. For about 35 chalcogenide glasses and films at room temperature, it gave a median of about 0.75 of the measured value, and 0.6 to 1.15 for eight in ten. Most bulk selenides read about 0.7, as did Ge₂Sb₂Te₅, the best-measured film, while one laboratory's films and two Te-rich glasses mostly read high. It followed the changes among bulk Ge–Ga–Se glasses, but among like tellurides it did worse than assuming none. Other temperatures are unchecked, and many such glasses soften or crystallise below 600 K.", "cautions": ["Some of these results are doubtful; see the notes after them."], "at_300_k_w_per_m_k": 0.146, "along_x_y_and_z_at_300_k_w_per_m_k": [0.134, 0.142, 0.162], "by_temperature_w_per_m_k": {"100 K": 0.133, "150 K": 0.141, "200 K": 0.144, "250 K": 0.145, "300 K": 0.146, "400 K": 0.147, "500 K": 0.148, "600 K": 0.148}, "notes_on_the_results": {"cautions": ["In this cell, some interpolated modes away from Γ are imaginary, and are left out."]}}, "dielectric_response": {"method": "Perturbation theory in r²SCAN+rVV10 by our DFT code, on one shifted k-point, with the ions' part from the harmonic modes at Γ. One soft mode can dominate that part in a cell.", "known_error": "These weren't checked against measurements, and defect levels in a quenched cell's gap can inflate them. In 99 chalcogenide cells the electronic constant was a median 6% above that of a method in VASP, and the static one 9%.", "electronic_dielectric_constant": 7.98, "static_dielectric_constant": 10.8, "mean_born_charges_e": {"As": 1.78, "S": -1.1, "Se": -0.59}}, "run_times": ["r²SCAN+rVV10 relaxation, perturbation theory with a field and Allen–Feldman sums in our DFT code (100 atoms): 1,077 s on 16 vCPUs (AMD EPYC)."]}